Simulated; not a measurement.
{"formula": "Cr3Sn2Se6", "space_group": "C2/m", "property": "Bader charges", "method": {"name": "r²SCAN, with Bader's analysis of the density", "program": "our DFT code", "known_error": "In our tests on over 100 crystals, our DFT code's and VASP's mean charges of an element differed by 0.01 e in the median, and by about 0.3 e at most, in perchlorates, where our DFT code's match a calculation with all the electrons."}, "notes": ["A Bader charge is not an oxidation state: in a salt it's usually smaller, and in an alloy it also counts how the atoms share the space.", "Our own script averages the atoms' charges, and gives any maximum of the density on a bond between two like atoms of a non-metal or metalloid to those atoms.", "Electrons between the atoms, as in an electride, count as an atom's unless the density has a maximum there.", "The values leave out spin–orbit coupling.", "The remaining notes are on the crystal's structure and ground state.", "Without a U, r²SCAN can turn an insulating sulfide or selenide with moments into a metal, as r²SCAN did GaV₄S₈ in our tests, though most such metals had no gap in HSE06 either.", "r²SCAN can give a metal moments that are too large, or that the real one lacks, and can choose the wrong order."], "values": {"mean_charges_e": {"Cr": 1.2, "Sn": 0.98, "Se": -0.93}, "mean_basin_volumes_Å3": {"Cr": 11.6, "Sn": 22.8, "Se": 29.1}}, "structure": {"cell": {"a": 6.627, "b": 11.487, "c": 7.085, "beta": 108.57}, "sites": [["Cr", "2a", 0, 0, 0], ["Cr", "4g", 0, 0.3316, 0], ["Sn", "4h", 0, 0.1677, 0.5], ["Se", "4i", 0.2632, 0, 0.8005], ["Se", "8j", 0.2359, 0.1693, 0.2101]], "relaxed_in": "r²SCAN", "starting_structure": "a calculated one from the Alexandria database"}, "ground_state": {"method": "r²SCAN", "program": "our DFT code", "energy_above_hull_meV_per_atom": 70, "magnetic_order": "ferromagnetic"}, "run_times": {"this_property": ["Our DFT code, r²SCAN single point with Bader charges (11 atoms, 384 k-points, spin-polarised): 85 s on 16 vCPUs (AMD EPYC)."]}}